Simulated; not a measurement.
{"formula": "As2Se3", "space_group": "Pnma", "property": "infrared spectrum", "method": {"name": "r²SCAN+rVV10, from the harmonic vibrations at Γ and the Born charges, with the response to a field in r²SCAN", "program": "dft", "known_error": "In our tests of r²SCAN on 200 measured infrared and Raman lines of 41 crystals, half of the frequencies were within 1.6% and nine in ten within 7%, soft ones worst, but no intensity was compared with a measurement."}, "notes": ["Those differ slightly, which adds to the error of any difference between the runs, and can by itself fail a check.", "By symmetry, the optical modes are 10Ag + 5B1g + 10B2g + 5B3g, seen in Raman spectra alone; 9B1u + 4B2u + 9B3u, seen in infrared spectra alone; and 5Au, seen in neither.", "Only a few kinds of bond are examined in naming a mode's motion, so it may also stretch others.", "The lines are at their harmonic, transverse frequencies. Stability away from Γ wasn't calculated. Intensities are areas, averaged over directions and for a mole of the formula as it's written. A relative one has the largest as 100, and is null where symmetry forbids the line. Brackets give the direction of the field that is absorbed. Only the main shares of the kinetic energy are given."], "caution": "Some of these results are doubtful; see the notes after them.", "structure": {"cell": {"a": 11.735, "b": 3.711, "c": 11.447}, "sites": [["As", "4c", 0.0521, 0.25, 0.1738], ["As", "4c", 0.3696, 0.25, 0.9599], ["Se", "4c", 0.0564, 0.25, 0.6239], ["Se", "4c", 0.2081, 0.25, 0.313], ["Se", "4c", 0.3675, 0.25, 0.5557]], "relaxed_in": "r²SCAN+rVV10", "starting_structure": "a calculated one from the Open Quantum Materials Database"}, "values": {"infrared_active_lines": 22, "strongest_line_cm-1": 92, "its_intensity_km_per_mol": 770, "total_intensity_km_per_mol": 2332, "highest_polar_longitudinal_frequency_cm-1": 281, "lines": [{"frequency_cm-1": 11, "symmetry": "Au", "relative_intensity": null, "raman_active": false, "kinetic_energy": "As 50%, Se 50%"}, {"frequency_cm-1": 32, "symmetry": "B3u (∥ a)", "relative_intensity": 0, "raman_active": false, "kinetic_energy": "Se 74%, As 26%"}, {"frequency_cm-1": 36, "symmetry": "B2u (∥ b)", "relative_intensity": 69, "raman_active": false, "kinetic_energy": "As 78%, Se 22%"}, {"frequency_cm-1": 38, "symmetry": "B1u (∥ c)", "relative_intensity": 3, "raman_active": false, "kinetic_energy": "Se 61%, As 39%"}, {"frequency_cm-1": 42, "symmetry": "Au", "relative_intensity": null, "raman_active": false, "kinetic_energy": "As 71%, Se 29%"}, {"frequency_cm-1": 47, "symmetry": "B3g", "relative_intensity": null, "raman_active": true, "kinetic_energy": "As 88%", "motion": "stretches As–Se"}, {"frequency_cm-1": 48, "symmetry": "Ag", "relative_intensity": null, "raman_active": true, "kinetic_energy": "Se 51%, As 49%"}, {"frequency_cm-1": 49, "symmetry": "B1g", "relative_intensity": null, "raman_active": true, "kinetic_energy": "As 92%", "motion": "stretches As–Se"}, {"frequency_cm-1": 51, "symmetry": "B2g", "relative_intensity": null, "raman_active": true, "kinetic_energy": "As 51%, Se 49%"}, {"frequency_cm-1": 52, "symmetry": "B1u (∥ c)", "relative_intensity": 0, "raman_active": false, "kinetic_energy": "Se 72%, As 28%"}, {"frequency_cm-1": 56, "symmetry": "B1g", "relative_intensity": null, "raman_active": true, "kinetic_energy": "As 54%, Se 46%"}, {"frequency_cm-1": 58, "symmetry": "B3g", "relative_intensity": null, "raman_active": true, "kinetic_energy": "As 56%, Se 44%"}, {"frequency_cm-1": 62, "symmetry": "B3u (∥ a)", "relative_intensity": 0, "raman_active": false, "kinetic_energy": "Se 60%, As 40%"}, {"frequency_cm-1": 72, "symmetry": "Ag", "relative_intensity": null, "raman_active": true, "kinetic_energy": "As 52%, Se 48%"}, {"frequency_cm-1": 73, "symmetry": "B2g", "relative_intensity": null, "raman_active": true, "kinetic_energy": "Se 61%, As 39%"}, {"frequency_cm-1": 79, "symmetry": "B3u (∥ a)", "relative_intensity": 0, "raman_active": false, "kinetic_energy": "As 55%, Se 45%"}, {"frequency_cm-1": 85, "symmetry": "B1u (∥ c)", "relative_intensity": 12, "raman_active": false, "kinetic_energy": "Se 56%, As 44%"}, {"frequency_cm-1": 91, "symmetry": "Au", "relative_intensity": null, "raman_active": false, "kinetic_energy": "Se 70%, As 30%", "motion": "stretches As–Se"}, {"frequency_cm-1": 92, "symmetry": "B2u (∥ b)", "relative_intensity": 100, "raman_active": false, "kinetic_energy": "Se 64%, As 36%", "motion": "stretches As–Se"}, {"frequency_cm-1": 96, "symmetry": "Ag", "relative_intensity": null, "raman_active": true, "kinetic_energy": "Se 89%"}, {"frequency_cm-1": 97, "symmetry": "B3u (∥ a)", "relative_intensity": 0, "raman_active": false, "kinetic_energy": "Se 76%, As 24%"}, {"frequency_cm-1": 98, "symmetry": "B2g", "relative_intensity": null, "raman_active": true, "kinetic_energy": "Se 84%, As 16%"}, {"frequency_cm-1": 99, "symmetry": "B1u (∥ c)", "relative_intensity": 3, "raman_active": false, "kinetic_energy": "Se 66%, As 34%"}, {"frequency_cm-1": 103, "symmetry": "Ag", "relative_intensity": null, "raman_active": true, "kinetic_energy": "As 53%, Se 47%"}, {"frequency_cm-1": 104, "symmetry": "B2g", "relative_intensity": null, "raman_active": true, "kinetic_energy": "As 51%, Se 49%"}, {"frequency_cm-1": 114, "symmetry": "Ag", "relative_intensity": null, "raman_active": true, "kinetic_energy": "Se 61%, As 39%"}, {"frequency_cm-1": 114, "symmetry": "B1g", "relative_intensity": null, "raman_active": true, "kinetic_energy": "Se 99%"}, {"frequency_cm-1": 115, "symmetry": "B3g", "relative_intensity": null, "raman_active": true, "kinetic_energy": "Se 98%"}, {"frequency_cm-1": 119, "symmetry": "B2g", "relative_intensity": null, "raman_active": true, "kinetic_energy": "Se 63%, As 37%"}, {"frequency_cm-1": 124, "symmetry": "Ag", "relative_intensity": null, "raman_active": true, "kinetic_energy": "Se 96%"}, {"frequency_cm-1": 125, "symmetry": "B2g", "relative_intensity": null, "raman_active": true, "kinetic_energy": "Se 93%"}, {"frequency_cm-1": 125, "symmetry": "Au", "relative_intensity": null, "raman_active": false, "kinetic_energy": "Se 99%"}, {"frequency_cm-1": 126, "symmetry": "B2u (∥ b)", "relative_intensity": 2, "raman_active": false, "kinetic_energy": "Se 99%"}, {"frequency_cm-1": 137, "symmetry": "B3g", "relative_intensity": null, "raman_active": true, "kinetic_energy": "Se 91%"}, {"frequency_cm-1": 137, "symmetry": "B1g", "relative_intensity": null, "raman_active": true, "kinetic_energy": "Se 91%"}, {"frequency_cm-1": 146, "symmetry": "B1u (∥ c)", "relative_intensity": 7, "raman_active": false, "kinetic_energy": "Se 95%"}, {"frequency_cm-1": 150, "symmetry": "B3u (∥ a)", "relative_intensity": 0, "raman_active": false, "kinetic_energy": "Se 95%"}, {"frequency_cm-1": 176, "symmetry": "Au", "relative_intensity": null, "raman_active": false, "kinetic_energy": "Se 52%, As 48%", "motion": "stretches As–Se"}, {"frequency_cm-1": 177, "symmetry": "B2u (∥ b)", "relative_intensity": 32, "raman_active": false, "kinetic_energy": "Se 54%, As 46%", "motion": "stretches As–Se"}, {"frequency_cm-1": 179, "symmetry": "B3g", "relative_intensity": null, "raman_active": true, "kinetic_energy": "Se 56%, As 44%", "motion": "stretches As–Se"}, {"frequency_cm-1": 180, "symmetry": "B1g", "relative_intensity": null, "raman_active": true, "kinetic_energy": "Se 55%, As 45%", "motion": "stretches As–Se"}, {"frequency_cm-1": 191, "symmetry": "B3u (∥ a)", "relative_intensity": 7, "raman_active": false, "kinetic_energy": "Se 53%, As 47%", "motion": "stretches As–Se"}, {"frequency_cm-1": 192, "symmetry": "B1u (∥ c)", "relative_intensity": 51, "raman_active": false, "kinetic_energy": "Se 50%, As 50%", "motion": "stretches As–Se"}, {"frequency_cm-1": 194, "symmetry": "Ag", "relative_intensity": null, "raman_active": true, "kinetic_energy": "Se 59%, As 41%", "motion": "stretches As–Se"}, {"frequency_cm-1": 195, "symmetry": "B2g", "relative_intensity": null, "raman_active": true, "kinetic_energy": "Se 55%, As 45%", "motion": "stretches As–Se"}, {"frequency_cm-1": 236, "symmetry": "B3u (∥ a)", "relative_intensity": 1, "raman_active": false, "kinetic_energy": "As 58%, Se 42%", "motion": "stretches As–Se"}, {"frequency_cm-1": 238, "symmetry": "B1u (∥ c)", "relative_intensity": 9, "raman_active": false, "kinetic_energy": "As 58%, Se 42%", "motion": "stretches As–Se"}, {"frequency_cm-1": 241, "symmetry": "B2g", "relative_intensity": null, "raman_active": true, "kinetic_energy": "Se 55%, As 45%", "motion": "stretches As–Se"}, {"frequency_cm-1": 241, "symmetry": "Ag", "relative_intensity": null, "raman_active": true, "kinetic_energy": "Se 56%, As 44%", "motion": "stretches As–Se"}, {"frequency_cm-1": 249, "symmetry": "Ag", "relative_intensity": null, "raman_active": true, "kinetic_energy": "As 50%, Se 50%", "motion": "stretches As–Se"}, {"frequency_cm-1": 252, "symmetry": "B1u (∥ c)", "relative_intensity": 3, "raman_active": false, "kinetic_energy": "Se 51%, As 49%", "motion": "stretches As–Se"}, {"frequency_cm-1": 256, "symmetry": "B3u (∥ a)", "relative_intensity": 0, "raman_active": false, "kinetic_energy": "Se 50%, As 50%", "motion": "stretches As–Se"}, {"frequency_cm-1": 257, "symmetry": "B2g", "relative_intensity": null, "raman_active": true, "kinetic_energy": "As 52%, Se 48%", "motion": "stretches As–Se"}, {"frequency_cm-1": 263, "symmetry": "B2g", "relative_intensity": null, "raman_active": true, "kinetic_energy": "As 56%, Se 44%", "motion": "stretches As–Se"}, {"frequency_cm-1": 264, "symmetry": "Ag", "relative_intensity": null, "raman_active": true, "kinetic_energy": "As 56%, Se 44%", "motion": "stretches As–Se"}, {"frequency_cm-1": 279, "symmetry": "B3u (∥ a)", "relative_intensity": 2, "raman_active": false, "kinetic_energy": "As 56%, Se 44%", "motion": "stretches As–Se"}, {"frequency_cm-1": 280, "symmetry": "B1u (∥ c)", "relative_intensity": 0, "raman_active": false, "kinetic_energy": "As 55%, Se 45%", "motion": "stretches As–Se"}]}, "ground_state": {"method": "r²SCAN+rVV10", "program": "dft", "energy_above_hull_meV_per_atom": 34, "magnetic_order": "none"}, "notes_on_the_results": {"notes": ["The Born charges, as means over directions and each element's atoms, are 3.61 for As and −2.41 for Se. A line's dipole needn't follow from the mean Born charges, since their principal values run from 0.49 to 7.41 for As and from −4.25 to −0.52 for Se.", "The lowest vibration at Γ, at 11 cm⁻¹, is too near zero to tell whether the crystal would distort.", "The remaining notes are on the crystal's structure and ground state.", "The crystal lies 34 meV per atom above another structure of this formula, a measured one (COD 9011471) in space group P2_1/c, whose strongest bonds, judged by their lengths, form layers.", "At its size, the gap in r²SCAN+rVV10 is typically 20 to 40% too narrow, by our tests, and can be under half the real one."]}, "run_times": {"this_property": ["r²SCAN+rVV10 finite-difference Γ-point phonons with their ground state, 2 runs (20 atoms): 2.5 min (48 k-points) and 19 min (180 k-points) on 16 vCPUs.", "r²SCAN DFPT permittivity and Born charges with their ground state (20 atoms, 48 k-points, 400-point k-mesh for the field's response in a reduced basis): 22 min on 16 vCPUs (AMD EPYC).", "r²SCAN DFPT permittivity and Born charges with their ground state (20 atoms, 180 k-points, further k-points of its own for the field's response): 6.8 min on 16 vCPUs (AMD EPYC).", "Together these used 13 vCPU-hours."]}}